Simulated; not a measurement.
{"formula": "Mg2GaSbN4", "space_group": "Pmn2_1", "property": "point defect", "of": {"defect": "Mg on Ga's site"}, "method": {"name": "r²SCAN supercell at one k-point, searched from several starting structures in PBEsol, relaxed in VASP, given its energies by single points in our DFT code, corrected for its size, and set against HSE06's band edges", "program": "VASP 6.6.1 for the supercells' structures, with our DFT code for their energies, our DFT code for the band edges and the permittivity, and pydefect 0.10.1 for the correction", "known_error": "This sort of defect wasn't checked systematically, but donors' levels deeper than 0.1 eV were 0.4 eV from measured ones on average, and anion vacancies' 0.6 eV, and localised holes were up to 0.8 eV too deep; formation energies were 0.5 eV off for Schottky and Frenkel pairs, nearly all in halides, and a like calculation of neutral oxygen vacancies was 0.8 eV off. All those tests but the oxygen vacancies' had VASP's energies for the supercells, and not our DFT code's. The cells weren't relaxed again in our DFT code, which would usually change the energies only slightly."}, "notes": ["Charges from +1 to −1 were calculated, in a supercell of 64 atoms whose images lie 10.3 Å apart. There, at one mean-value k-point, away from Γ, VASP relaxed ten defect structures with PBEsol, and then, with r²SCAN, the best at each charge that the defect held. A relaxation stops, often at its first step in the second functional, once it is predicted to gain under 4 meV more in the first or 8 meV in the second, and that gain is counted. One that runs out of steps may have up to 50 meV left. The size correction (after Kumagai and Oba) uses a static permittivity of 7.9 to 9.8 by axis.", "The remaining notes are on the crystal's structure and ground state.", "The gap in r²SCAN is typically 20 to 30% too narrow, by our tests."], "caution": "Some of these results are doubtful; see the notes after them.", "values": {"host_band_gap_eV": 2.64, "stable_charges": [0, -1], "further_charges_may_be_stable": true, "transition_levels": [{"charges": "0/-1", "above_valence_band_eV": 0.73, "below_conduction_band_eV": 1.91}], "formation_energy_with_fermi_level_at_valence_band_top_eV": {"0": 1.49, "-1": 2.22}, "formation_energy_with_fermi_level_in_mid_gap_eV": 0.9, "growth_for_these_energies": {"chemical_potentials_from_elements_at_0_K_eV": {"Mg": -1.49, "Ga": -1.24}, "in_equilibrium_with": ["elemental Sb", "solid GaN from the Materials Project", "solid Mg₂SbN₃ from the Materials Project", "solid Mg₃N₂ from the Materials Project"]}, "unpaired_electrons": {"0": 1, "-1": 0}}, "structure": {"cell": {"a": 6.55, "b": 5.872, "c": 5.34}, "sites": [["Mg", "4b", 0.2497, 0.1658, 0], ["Ga", "2a", 0, 0.3377, 0.4949], ["Sb", "2a", 0, 0.6579, 0.9945], ["N", "2a", 0, 0.3436, 0.1298], ["N", "2a", 0, 0.6499, 0.6212], ["N", "4b", 0.2482, 0.1757, 0.6063]], "relaxed_in": "r²SCAN", "starting_structure": "a calculated one from the Alexandria database"}, "ground_state": {"method": "r²SCAN", "program": "our DFT code", "energy_above_hull_meV_per_atom": null, "magnetic_order": "none"}, "notes_on_the_results": {"notes": ["Aligned by the mean electrostatic potential, HSE06's valence-band top lies 0.58 eV below r²SCAN's, and its conduction-band bottom 0.20 eV above r²SCAN's, whose gap is 1.86 eV with the supercell's settings. These values leave out spin–orbit coupling, which hardly changes the ground state's gap. Unless it is said below, a deep level stays put while those edges move, so its depth changes by that edge's shift.", "The formation energies and levels are from single points in our DFT code with r²SCAN, at the same k-point, on the structures that VASP relaxed: the perfect cell's and the defect's at charges of +1, 0 and −1, and also as the trapped hole distorts it. The elements' energies are our DFT code's too, as the chemical potentials are. The structures, the spins, the orbitals that decide which states count and the relaxation that follows a capture are VASP's. So are r²SCAN's own gap and band edges above, and the energy by which the perfect crystal traps a carrier, which therefore compares only roughly with the energies here.", "At the level (0/−1) the hole is localised on a single N (one with 3 Mg and 1 Sb neighbours), though it is at the point of spreading. Its energy is taken from the orbital that it empties, in the distorted cell with that orbital filled, since r²SCAN would spread it out, and moves with the valence-band top from r²SCAN to HSE06. In our tests holes that spread this far over their neighbours came out 0.2 to 0.3 eV too deep in a cell of the usual size. It isn't known whether the defect can turn positive, since no starting structure put a second hole into the first one's distortion.", "At a charge of −1, it has 4 N at 2.05 Å, where Ga had 4 N at 1.95 to 1.98 Å. At a charge of 0 the defect has the localised hole. 43% of its orbital is on one N, with 26% in all on two more N nearby. The first N's bond to Sb, of 1.95 Å, lengthens by 0.04 Å, and its 3 bonds to Mg, of 2.03 Å, lengthen by between 0.04 and 0.07 Å.", "By these energies the crystal can't form from N₂ at 1000 K and 1 bar (−1.03 eV for N), so the growth that needs the least of that gas is taken, whether or not it is the best.", "The following capture's numbers are only for information, and aren't settled, since the carrier is loosely trapped, and in GaN such a one's emission came out 0.8 eV too low. At a charge of 0 the defect can capture an electron from the conduction-band bottom, which frees 1.91 eV. The atoms then move, by 1.2 amu^½ Å in mass-weighted distance, and give 0.41 eV to phonons, so the emission peaks at 1.50 eV. Of that relaxation, 0.16 eV is the correction for the cell's size, mostly for the ions' polarisation beyond it. The motion and its forces are only those within the cell. By the forces that set off that motion, the phonons' mean energy is 59 meV, and so the Huang–Rhys factor is 6.9. That makes the band 0.37 eV wide at half its height in the cold, and 0.41 eV at 300 K. The two states' parabolas cross 1.4 eV up, which is the classical barrier to capture without light. Any error in HSE06's gap passes into these energies.", "By this method a hole also traps itself in the perfect crystal, by perhaps 0.15 eV, so no more than the rest of its depth binds it to the defect.", "With the Fermi level at the valence-band top, the formation energy is 2.86 eV at a charge of +1. By these runs that charge is never stable, and in a larger cell the defect may not keep it.", "With the Fermi level less than 0.42 eV below the conduction-band bottom its energy is below zero, so it would form until it had pushed the Fermi level back.", "Only the nearest neighbours are listed, so longer bonds may be left out. HSE06 often makes so wide a gap too narrow, by a few tenths of an eV or, in the widest, by over 2 eV, so levels may lie further from one edge or both than is given, and one just inside the true gap may be missed. The edges' error also passes into the formation energies of charged states, and of those with a shallow or localised carrier."]}, "run_times": {"this_property": ["Our DFT code, r²SCAN single point (16 atoms, 48 k-points): 5 s on 4 vCPUs (AMD EPYC 9R45).", "Our DFT code, HSE06 single point with band energies (16 atoms, 54 k-points, bands at 2 k-points): 60 s on 16 vCPUs (AMD EPYC).", "Our DFT code, r²SCAN single point with band energies (16 atoms, 108 k-points, bands at 4 k-points): 16 s on 4 vCPUs (AMD EPYC).", "Our DFT code, r²SCAN DFPT Γ-point phonons, permittivity and Born charges with their ground state (16 atoms, 72 k-points, 336-point k-mesh for the density and further k-points of its own for the field's response): 1.8 min on 16 vCPUs (AMD EPYC).", "pydefect, finite-size charge corrections, 16 runs: 2 to 3 s each on 4 vCPUs, summing to 34 s.", "Our DFT code, r²SCAN single point, 5 runs (64 atoms, 1 k-point): from 14 s (charged cell) to 53 s (spin-polarised) on 4 vCPUs (Intel Xeon), summing to 2.5 min.", "Our DFT code, r²SCAN single point with band energies (16 atoms, 108 k-points, bands at 14 k-points): 19 s on 4 vCPUs (Intel Xeon).", "Its runs, timed or not, include those on the perfect crystal, and any on an element, but not those behind its hull of competing phases."]}}